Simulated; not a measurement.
{"property": "XPS core-level shifts at a defect", "host": "β-Ga₂O₃", "formula": "Ga2O3", "space_group": "C2/m", "defect": "Mg on a site of Ga next to N on a site of O", "symbol": "Mg_Ga–N_O(0)", "charge": 0, "series": ["Core-level shifts of N in β-Ga₂O₃", "Core-level shifts of Mg in β-Ga₂O₃", "Core-level shifts of the host's atoms around a guest on a site of Ga next to N on a site of O in β-Ga₂O₃"], "method": "Every value is calculated by DFT, and not measured, in the plane-wave PAW program VASP 6.6.1. The cell has 170 sites, on a lattice from r²SCAN in our DFT code, with one mean-value k-point, a cutoff of 410 eV, a finer grid for the density than usual and the PAW files Ga_d_GW, Mg_GW, N and O. The start is the lowest state of this charge in an earlier search of many sites, shapes and spins, in r²SCAN and HSE06. Its relaxation is in the meta-GGA r²SCAN, as a closed shell. That state's bonds, charges and core levels are used to choose at most three atoms, within 5.5 Å of the defect. On that structure, r²SCAN, the screened hybrid HSE06 and the GGA PBEsol give each one's binding energy as the difference of two total energies (ΔSCF), without and with a whole core hole. Its electron leaves the cell, the valence electrons relax, and the atoms and the other core electrons are held. The hole has no spin, and there is no spin–orbit coupling. Such an energy holds a constant of the PAW file, so only its shift is given, from a reference in the same supercell. Our own code aligns each cell with the perfect one by its far atoms' core levels, and takes out the potential of a charged defect's images, as Kumagai and Oba's point charges (Phys. Rev. B 89, 195205) in the crystal's calculated static permittivity. Bader charges are from critic2, with the smooth valence density summed in the whole density's basins, so they can differ from all-electron ones. The warm-ups start from neutral atoms' density, which in a charged cell draws a harmless warning from VASP's mixer (BRMIX).", "definitions": "A positive shift is to a higher binding energy. It's that between two peaks of one sample, with one Fermi level, in the limit of few defects. A defect that moves the Fermi level also moves all the peaks together, which isn't counted. A charged defect's own potential is counted, with no screening by free carriers or by a nearby defect of the other sign. The initial-state part is from the Kohn–Sham core level in the ground state, and the screening part is the rest, which is negative where the electrons screen the hole better than at the reference. The final state is the one that an SCF with a closed shell reached, and there are no satellites, widths or intensities. Few atoms lie beside a dilute defect, so a shift doesn't show that its peak could be seen. A small v is a vacancy.", "lab_check": "This method missed its lab check, whose mark was a mean miss of 25%. On 36 shifts of a host's atom with one or two known bonds changed, r²SCAN's mean miss was 0.63 eV, or 56% of the measured shifts' mean size (59% in HSE06 and 52% in PBEsol). Of the 34 that were measured at 0.3 eV or more, it gave 33 the right sign and 1 almost no shift, but it gave the smaller shift of Si–H in silicon the wrong sign. All are lines of O, C, Si, Ge or As, so no metal's line was checked, and none was measured at a lone defect in a bulk crystal. They are of the same bond at a surface, at an interface or in a film, where its strain, screening and charge differ. Our shift was too large in 13 of the 14 where our defect was charged (mostly O–H), and too small in 15 of the 22 where it was neutral. On 6 shifts between two forms of a guest, mostly in heavily doped or implanted samples, r²SCAN's mean miss was 2.55 eV (89%), with every sign right. Most of that miss is from two shifts in SiO₂ between forms of opposite charge, which it made about 2.5 times too large.", "known_error": "In our tests in r²SCAN, a cell about twice as large moved 35 shifts at 16 charged defects by a mean 0.02 eV (1.5% of their mean size) and at most 0.08, and 12 shifts at 6 neutral ones by a mean 0.04 eV (6%) and at most 0.15, at a deep defect in silicon. A cutoff of 600 eV with harder PAW files for the light elements moved 20 shifts by a mean 0.01 eV (0.7%). Like atoms' core levels in the perfect cells differ by up to 0.04 eV, and mostly by under 0.01, so a shift of under 0.1 eV means little. Searching 61 defects again, with three times the random moves, found a lower state at 7 of their 183 stable charges (4%).", "notes": ["In our test on one pair of gas molecules, the frozen core of this PAW file for Mg made the Mg 2p shift 13% larger than all-electron ΔSCF's in PySCF."], "lines": [{"line": "N 1s", "atom": "N1", "which": "the defect's own N", "neighbours_in_r²SCAN": "1 O at 1.57 Å, 2 Ga at 1.93 Å and 1 Mg at 2.12 Å", "Bader_charge_in_r²SCAN_e": -0.93, "against": "the line of N_O(-1) in the same crystal", "shift_eV": {"r²SCAN": 3.25, "HSE06": 3.39, "PBEsol": 3.01}, "agreement_between_methods": "The three methods agree on the sign. They span 0.38 eV, or 12% of their mean size.", "parts_in_r²SCAN_eV": {"initial_state": 2.96, "screening": 0.29}, "alignment_and_images_included_in_r²SCAN_eV": 0.28, "reference_sites_in_r²SCAN": [{"neighbours": "4 Ga at 1.85 to 1.97 Å", "Bader_charge_e": -1.59}]}, {"line": "Mg 2p", "atom": "Mg2", "which": "the defect's own Mg", "neighbours_in_r²SCAN": "5 O at 2.00 to 2.13 Å and 1 N at 2.12 Å", "Bader_charge_in_r²SCAN_e": 1.68, "against": "the line of Mg_Ga(-1) in the same crystal", "shift_eV": {"r²SCAN": 0.24, "HSE06": 0.24, "PBEsol": 0.22}, "agreement_between_methods": "The three methods agree on the sign. They span 0.02 eV, or 9% of their mean size.", "parts_in_r²SCAN_eV": {"initial_state": 0.3, "screening": -0.06}, "alignment_and_images_included_in_r²SCAN_eV": 0.31, "reference_sites_in_r²SCAN": [{"neighbours": "6 O at 1.99 to 2.14 Å", "Bader_charge_e": 1.69}]}, {"line": "Ga 2p", "atom": "Ga5", "which": "the Ga whose bonds the defect changes most, or one of several such, which is on or near a site of its own, 1.9 Å from the nearest part of the defect", "neighbours_in_r²SCAN": "3 O at 1.84 to 1.88 Å and 1 N at 1.93 Å", "Bader_charge_in_r²SCAN_e": 1.83, "against": "the line of Ga on the same kind of site in the perfect crystal", "shift_eV": {"r²SCAN": -0.01, "HSE06": 0.0, "PBEsol": -0.02}, "shift_from_the_mean_line_of_all_its_sites_eV": {"r²SCAN": 0.03, "HSE06": 0.04, "PBEsol": 0.05}, "agreement_between_methods": "The three methods agree that it's within 0.1 eV of zero. They span 0.02 eV.", "parts_in_r²SCAN_eV": {"initial_state": 0.13, "screening": -0.14}, "alignment_and_images_included_in_r²SCAN_eV": -0.02, "reference_sites_in_r²SCAN": [{"is_this_atom's": true, "share": 0.5, "neighbours": "4 O at 1.84 to 1.87 Å", "Bader_charge_e": 1.91, "shift_from_the_mean_eV": 0.04}, {"share": 0.5, "neighbours": "6 O at 1.94 to 2.08 Å", "Bader_charge_e": 2.0, "shift_from_the_mean_eV": -0.04}]}], "structure_in_r²SCAN": {"shape": "One N lies 0.59 Å from a 3-fold site of O, with 1 O at 1.57 Å, 2 Ga at 1.93 Å and 1 Mg at 2.12 Å. One Mg lies on a 6-fold site of Ga, with 5 O at 2.00 to 2.13 Å and 1 N at 2.12 Å. Those two atoms are 2.12 Å apart. The site of O that holds N is of kind 2 of 3, which has 3 Ga at 1.84 to 1.94 Å in the perfect crystal. The site of Ga that holds Mg is of kind 2 of 2, which has 6 O at 1.94 to 2.07 Å in the perfect crystal.", "largest_force_eV_per_Å": 0.03, "triplet_above_the_closed_shell_at_this_structure_and_k_point_eV": 3.3, "nearest_and_most_shifted_atoms": {"columns": "atom, x, y and z (Å from the defect's middle), Bader charge (e), and initial-state shift (eV; Ga 2p, Mg 2p, N 1s and O 1s) from its own site in the perfect crystal, or for one of the defect's own atoms from its reference", "rows": ["N1 -1.057 0.001 0.107 -0.93 +2.96", "Mg2 1.057 -0.001 -0.106 +1.68 +0.30", "O3 -1.395 0.001 1.643 -0.94 +2.68", "Ga4 -1.945 1.524 -0.675 +1.83 +0.11", "Ga5 -1.942 -1.522 -0.682 +1.83 +0.13", "O6 1.322 -1.567 -1.321 -1.35 -0.70", "O7 1.320 1.566 -1.321 -1.35 -0.69", "O8 2.947 -0.002 0.608 -1.35 -0.58", "O9 0.875 -1.611 1.277 -1.33 -0.44", "O10 0.872 1.607 1.283 -1.33 -0.43", "O11 -3.359 -1.547 0.549 -1.31 +0.01", "O12 -3.359 1.554 0.557 -1.31 +0.01", "Ga13 -0.469 -1.583 2.490 +1.89 +0.50", "Ga14 -0.469 1.585 2.502 +1.89 +0.53", "Ga15 0.978 3.030 -0.161 +2.00 -0.25", "Ga16 0.985 -3.034 -0.165 +2.00 -0.26"]}, "references": {"Mg_Ga(-1)": "One Mg lies on a 6-fold site of Ga, with 6 O at 1.99 to 2.14 Å. The site of Ga that holds Mg is of kind 2 of 2, which has 6 O at 1.94 to 2.07 Å in the perfect crystal.", "N_O(-1)": "One N lies on a 4-fold site of O, with 4 Ga at 1.85 to 1.97 Å. The site of O that holds N is of kind 1 of 3, which has 4 Ga at 1.87 to 2.07 Å in the perfect crystal."}, "primitive_cell_Å": ["0.0000 3.0398 0.0000", "-1.3888 0.0000 5.6410", "6.1283 -1.5199 0.0022"], "supercell_matrix": [[-2, -2, -1], [-4, 1, 0], [1, -1, -2]], "nearest_image_Å": 12.6}, "run_times": ["r²SCAN relaxation in VASP, with core levels and a triplet's single point, 3 runs (170 atoms): 1,278 to 1,881 s each on 16 vCPUs (AMD EPYC, Intel Xeon).", "r²SCAN relaxation of the perfect cell in VASP, with core levels (170 atoms): 1,010 s on 16 vCPUs (AMD EPYC).", "r²SCAN single point in VASP, and its Bader charges in critic2, 4 runs (170 atoms): 461 to 828 s each on 16 vCPUs (AMD EPYC, Intel Xeon).", "r²SCAN single points without a core hole and with each, in VASP, from a semilocal warm-up, 5 runs (170 atoms): 1,488 to 3,010 s each on 16 vCPUs (AMD EPYC).", "HSE06 single point without a core hole, in VASP, from a semilocal warm-up, 4 runs (170 atoms): 2,408 to 3,511 s each on 16 vCPUs (AMD EPYC, Intel Xeon).", "HSE06 single point with a core hole, in VASP, from a semilocal warm-up, 10 runs (170 atoms): 2,048 to 3,177 s each on 16 vCPUs (AMD EPYC, Intel Xeon).", "PBEsol single points without a core hole and with each, in VASP, from a semilocal warm-up, 5 runs (170 atoms): 427 to 1,036 s each on 16 vCPUs (AMD EPYC, Intel Xeon).", "PBEsol single point without a core hole, in VASP, from a semilocal warm-up (170 atoms): 371 s on 16 vCPUs (AMD EPYC)."]}